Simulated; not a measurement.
{"subject": "Diffusion of one Co adatom on Cu(111) under 1.5% of biaxial compression", "series": ["Adatoms on Cu(111) under 1.5% of biaxial compression, in which the adatom changes", "Co adatoms on Cu(111), under strain, in which the biaxial strain changes"], "substrate": "The cell has Cu₆₄ and one adatom, in 9.92 × 9.92 Å at 60°, and is 21.7 Å high. It was cut from the fcc crystal (a = 3.561 Å in r²SCAN+rVV10), with close-packed rows along x, and its lowest 32 atoms are held. The clean slab was relaxed in each semilocal method, also from one random shake, which found nothing lower by over 0.02 eV. No other reconstruction was tried, whatever the real face does.", "method": {"r²SCAN+rVV10": "Plane-wave PAW in the DFT code, with a cutoff of 510 eV (the middle of a smooth one), 3 × 3 k-points centred on Γ, Gaussian smearing of 0.15 eV extrapolated to zero, and a dipole correction. Spin is collinear, with a free moment. Each site and saddle is converged to 0.03 eV/Å on DFT's own forces, and each saddle's DFT curvature along its path is negative or nearly zero, unless a doubt says otherwise. Forces had an SCF tolerance of 1e-6 eV an atom, which is looser than the default. Each energy had the default, and the program's search for lower electronic states.", "PBEsol": "Converged in the same way at its own lattice constant (+0.1%), with a cutoff of 420 eV. Its points began at r²SCAN+rVV10's, and it had no search of its own for other sites or paths.", "RPBE": "Converged in the same way at its own lattice constant (+3.2%), with a cutoff of 420 eV. Its points began at r²SCAN+rVV10's, and it had no search of its own for other sites or paths.", "search": "The learned potential PET-OMat-S v1.0.0, corrected to this case's 10 r²SCAN+rVV10 points, proposed the structures. From 6 unlike places it found 2 sites and traced 1 path between sites, and 4 exchanges with one surface atom, of which DFT followed the lowest if it came within about 0.6 eV of the hops. Every energy here is DFT's, but which sites a saddle joins, and the stability of each point in other directions, rest on that corrected potential. An exchange that DFT didn't follow can still end far below the adatom's lowest site.", "left_out": "The energies have no zero-point or thermal part, and no spin–orbit coupling. The cell is neutral, and the surface has no defects but those named."}, "known_errors": ["No measurement on a strained, capped, alloyed or partly covered metal was compared. Against 87 measured barriers on flat faces, mostly of metals, r²SCAN+rVV10's median error is 26% (0.08 eV), more often too high than too low, which misses our mark of 20%. Between cases that share an adatom or a substrate and differ by over 0.1 eV, it has the right order in 169 of 186 pairs, with a mean error of 47% of the mean difference. The measurements have errors too, and those of different laboratories sometimes differ severalfold. On the 67 that all three have, the median errors are 25% in r²SCAN+rVV10, 26% in PBEsol and 19% in RPBE.", "Against 26 measured adsorption energies of metal atoms, nearly all on metals, r²SCAN+rVV10's median error is 26% (0.53 eV; always guessing the measured median gives 15%), and it binds too strongly in 21. That misses our mark of 10%.", "A harder search from other starts, begun on another potential, was made for 24 random cases of this sort. It changed none of 31 barriers by over 0.03 eV, and 2 more had a value in only one of the searches. Rearranged structures are only met by chance, and it met one over 0.1 eV below the usual search's lowest in 1 of those cases. In one its lowest site was 1.6 eV (20%) higher.", "In 15 random cases on flat metals, two more layers with a finer k-mesh and more vacuum changed barriers by a mean of 0.01 eV (2% of their mean size) and at most 0.03 eV, and adsorption energies by a mean of 0.04 eV (1% or less of their mean size) and at most 0.14 eV. In 1 case the larger cell gave no barrier. In one more the two cells' lowest sites were unlike structures, 2.8 eV apart.", "In 11 random cases on flat metals, a wider cell changed barriers by a mean of 0.01 eV (3% of their mean size) and at most 0.07 eV, and adsorption energies by a mean of 0.04 eV (1% of their mean size) and at most 0.11 eV. In one more the two cells' lowest sites were unlike structures, 1.1 eV apart."], "meanings": "An adsorption energy is from the clean slab and the free atom, and is negative where the atom binds. A barrier for hopping is the highest saddle on the lowest route that was found from the adatom's lowest site to a copy of it, less that site's energy. A structure counts as rearranged, and not as a site, if an atom of the slab has left its place, or if the adatom lies over 2 Å below where it would touch the slab from above (by covalent radii).", "energies_eV": {"barrier for hopping, in the easiest direction": {"r²SCAN+rVV10": 0.026, "PBEsol": 0.038, "RPBE": 0.036}, "adsorption energy": {"r²SCAN+rVV10": -3.128, "PBEsol": -3.29, "RPBE": -2.351}}, "agreement_between_methods": ["The barrier for hopping spans 0.012 eV among these 3 methods, or 36% of their mean size.", "The adsorption energy spans 0.939 eV among these 3 methods, or 32% of their mean size.", "They agree on the sign of each energy that more than one of them gives."], "rates_per_second": {"about": "At 25, 100, 250 and 400 °C, for crossing one copy of that saddle from the site that its barrier counts from, by transition-state theory with no tunnelling or recrossing. Every method takes r²SCAN+rVV10's prefactors, which treat the adatom alone, on a held slab, as a quantum harmonic oscillator. The prefactors haven't been checked against measurements, and an error of 0.1 eV in a barrier changes a rate 49-fold at 25 °C and 5.6-fold at 400 °C.", "hopping, in the easiest direction": {"prefactor": "2.0e12, 2.0e12, 2.0e12, 2.0e12 (from vibrations of 2.7, 2.7 and 6.0 THz at the site, and 3.6 and 6.0 THz across the saddle)", "note": "The barrier is under 3 kT from 25 °C in r²SCAN+rVV10, PBEsol and RPBE. The motion is then no longer by separate hops, and the rate is only a scale.", "r²SCAN+rVV10": "7.4e11, 9.0e11, 1.1e12, 1.3e12", "PBEsol": "4.6e11, 6.2e11, 8.7e11, 1.0e12", "RPBE": "5.0e11, 6.6e11, 9.1e11, 1.1e12", "fastest_over_slowest": "1.6, 1.5, 1.3, 1.2"}}, "routes_in_r²SCAN+rVV10": {"barrier for hopping, in the easiest direction": "Routes of this height span the whole plane. On the corrected potential one of them has 2 moves, of 1.4 and 1.4 Å, and advances by (-1.2, 2.1) Å."}, "sites_and_saddles_in_r²SCAN+rVV10": {"lowest site": {"place": "an fcc hollow (above no atom of the second layer)", "nearest_neighbours_A": "3 Cu at 2.37", "height_over_the_clean_slab's_outermost_atom_A": 1.84, "most_displaced_atom_of_the_slab": "Cu, by 0.04 Å", "adatom's_Bader_charge_e": 0.23, "adatom's_Hirshfeld_moment_muB": 2.1, "cell's_moment_muB": 2.09, "change_in_the_work_function_eV": -0.59, "atoms_around_the_adatom_A": "Co 0.00 0.00 0.00; Cu -1.27 -0.72 -1.86; Cu 1.27 -0.72 -1.86; Cu 0.00 1.47 -1.86; Cu 0.00 -2.84 -1.80; Cu -2.47 1.44 -1.80; Cu 2.48 1.44 -1.80; Cu 0.00 -1.42 -3.91; Cu -1.24 0.73 -3.91; Cu 1.24 0.73 -3.91"}, "saddle of the hop": {"energy_over_the_lowest_site_eV": 0.026, "place": "a bridge", "nearest_neighbours_A": "2 Cu at 2.32, 1 Cu at 2.63", "height_over_the_clean_slab's_outermost_atom_A": 1.83, "most_displaced_atom_of_the_slab": "Cu, by 0.11 Å", "adatom's_Bader_charge_e": 0.22, "adatom's_Hirshfeld_moment_muB": 2.12, "cell's_moment_muB": 2.04, "change_in_the_work_function_eV": -0.57, "adatom's_rough_share_of_the_motion_along_the_path": 0.97, "atoms_around_the_adatom_A": "Co 0.00 0.00 0.00; Cu 1.31 0.12 -1.91; Cu -1.31 0.12 -1.91; Cu 0.00 -1.97 -1.74; Cu 0.00 2.21 -1.74; Cu 2.49 -2.03 -1.82; Cu -2.49 -2.03 -1.82; Cu 2.49 2.28 -1.82; Cu -2.49 2.28 -1.82; Cu 0.00 -0.60 -3.91; Cu 3.74 0.12 -1.83; Cu -3.74 0.12 -1.83"}, "other site 1": {"energy_over_the_lowest_site_eV": 0.014, "place": "an hcp hollow (above an atom of the second layer)", "nearest_neighbours_A": "3 Cu at 2.37", "height_over_the_clean_slab's_outermost_atom_A": 1.85, "most_displaced_atom_of_the_slab": "Cu, by 0.04 Å", "adatom's_Bader_charge_e": 0.23, "adatom's_Hirshfeld_moment_muB": 2.11, "cell's_moment_muB": 2.1, "change_in_the_work_function_eV": -0.59, "atoms_around_the_adatom_A": "Co 0.00 0.00 0.00; Cu -1.26 0.73 -1.87; Cu 1.28 0.73 -1.86; Cu 0.01 -1.47 -1.87; Cu -2.46 -1.43 -1.81; Cu 0.01 2.85 -1.81; Cu 2.48 -1.43 -1.81; Cu 0.01 0.00 -3.93"}}, "clean_surface": {"work_function_eV": {"r²SCAN+rVV10": 4.97, "PBEsol": 4.97, "RPBE": 4.64}, "top_layer's_d_band_centre_from_the_Fermi_level_eV": {"r²SCAN+rVV10": {"Cu": -2.69}}}, "free_atom": {"moment_muB": {"r²SCAN+rVV10": 3.0, "PBEsol": 3.0, "RPBE": 3.0}}, "run_times": ["r²SCAN+rVV10 relaxation of a bulk metal in the DFT code (1 atoms): 8 s on 8 vCPUs (AMD EPYC).", "r²SCAN+rVV10 relaxation of a clean slab (64 atoms): 375 s on 16 vCPUs (AMD EPYC).", "search for sites and paths on the learned potential PET-OMat-S v1.0.0 (65 atoms): 95 s on 8 vCPUs (Intel Xeon).", "r²SCAN+rVV10 single points that steer the search in the DFT code, 3 runs (65 atoms): 338 to 868 s each on 16 vCPUs (AMD EPYC, Intel Xeon, Intel Xeon 6975P-C).", "search for sites and paths on the learned potential PET-OMat-S v1.0.0, corrected to the DFT points so far, 3 runs (65 atoms): 71 to 117 s each on 8 vCPUs (AMD EPYC).", "r²SCAN+rVV10 points that settle a minimum, and its search for lower states, in the DFT code, 3 runs (65 atoms): 399 to 631 s each on 16 vCPUs (AMD EPYC).", "r²SCAN+rVV10 points that settle a saddle, and its search for lower states, in the DFT code (65 atoms): 1,676 s on 16 vCPUs (AMD EPYC 9755).", "r²SCAN+rVV10 single point of a clean slab, with the search for lower states, in the DFT code (64 atoms): 448 s on 16 vCPUs (AMD EPYC).", "r²SCAN+rVV10 states of a free atom in the DFT code (1 atoms): 152 s on 8 vCPUs (AMD EPYC).", "r²SCAN+rVV10 single points for the adatom's vibrations in the DFT code, 2 runs (65 atoms): 1,251 to 2,317 s each on 16 vCPUs (AMD EPYC, Intel Xeon).", "PBEsol relaxation of a bulk metal in the DFT code (1 atoms): 7 s on 8 vCPUs (AMD EPYC).", "PBEsol relaxation of a clean slab, 2 runs (64 atoms): 14 to 215 s each on 16 vCPUs (AMD EPYC).", "PBEsol single point of a clean slab, with the search for lower states, in the DFT code (64 atoms): 183 s on 16 vCPUs (AMD EPYC).", "PBEsol states of a free atom in the DFT code (1 atoms): 26 s on 8 vCPUs (AMD EPYC).", "PBEsol points that settle a minimum, and its search for lower states, in the DFT code, 2 runs (65 atoms): 192 to 1,263 s each on 16 vCPUs (AMD EPYC, Intel Xeon).", "PBEsol points that settle a saddle, and its search for lower states, in the DFT code (65 atoms): 885 s on 16 vCPUs (AMD EPYC).", "RPBE relaxation of a bulk metal in the DFT code (1 atoms): 6 s on 8 vCPUs (AMD EPYC).", "RPBE relaxation of a clean slab, 2 runs (64 atoms): 24 to 195 s each on 16 vCPUs (AMD EPYC).", "RPBE single point of a clean slab, with the search for lower states, in the DFT code (64 atoms): 233 s on 16 vCPUs (AMD EPYC).", "RPBE states of a free atom in the DFT code (1 atoms): 30 s on 8 vCPUs (AMD EPYC).", "RPBE points that settle a minimum, and its search for lower states, in the DFT code, 2 runs (65 atoms): 377 to 433 s each on 16 vCPUs (AMD EPYC).", "RPBE points that settle a saddle, and its search for lower states, in the DFT code (65 atoms): 818 s on 16 vCPUs (AMD EPYC)."]}